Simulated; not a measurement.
{"formula": "Cs3KTc2O8", "space_group": "C2/m", "property": "lattice thermal conductivity", "of": {"temperature_K": 300}, "method": {"name": "harmonic phonons by finite displacements in r²SCAN", "program": "Our DFT code for the forces and phonopy 4.13 for the interpolation, with our own scripts for the force constants and sums", "known_error": "In our tests of r²SCAN, 11 of 136 crystals with a measured structure had an imaginary mode, and in 7 crystals whose lowest mode was at 20i to 73i cm⁻¹, VASP's lay within 9 cm⁻¹ of it."}, "notes": ["Wavevectors q are in the reciprocal axes of the conventional cell.", "The remaining notes are on the crystal's structure and ground state.", "r²SCAN can choose the wrong magnetic order, or give one to a crystal that really has none."], "caution": "Some of these results are doubtful; see the notes after them.", "structure": {"cell": {"a": 11.128, "b": 6.459, "c": 8.382, "beta": 90.25}, "sites": [["Cs", "2a", 0, 0, 0], ["Cs", "4i", 0.3335, 0, 0.3388], ["K", "2c", 0, 0, 0.5], ["Tc", "4i", 0.3327, 0, 0.7852], ["O", "4i", 0.1828, 0, 0.7098], ["O", "4i", 0.3227, 0, 0.9929], ["O", "8j", 0.0915, 0.2823, 0.2956]], "relaxed_in": "r²SCAN", "starting_structure": "a calculated one from the Alexandria database"}, "values": {"conductivity_W_per_m_K": null}, "ground_state": {"method": "r²SCAN", "program": "our DFT code", "energy_above_hull_meV_per_atom": 0, "magnetic_order": "ferromagnetic", "kind_of_order_is_decided_in_this_method": false}, "notes_on_the_results": {"notes": ["No conductivity was calculated, since the Boltzmann equation needs every phonon to be real.", "With so small a gap the electrons are smeared by 0.15 eV, as a metal's are, which can put some of them across it.", "There are imaginary modes at 6 of the 6 wavevectors that were calculated. The lowest calculated mode is 231i cm⁻¹ at the zone-boundary point q = (1, 0, 0). It has 98% of its kinetic energy on O. O moves furthest. So the crystal would distort at 0 K, unless zero-point motion prevents it. Heat can make such a structure stable, which harmonic phonons can't show.", "The remaining notes are on the crystal's structure and ground state.", "The crystal's relaxation began in space group P-3m1 with 14 atoms in the primitive cell, and didn't keep that symmetry.", "The magnetic order is undecided, since the lowest states are too close to rank with confidence.", "Without a U, the gap in r²SCAN of a compound with moments on an open d shell can be several times too narrow."]}, "run_times": {"this_property": ["Our DFT code, r²SCAN single point, 118 runs (spin-polarised): from 20 s (14 atoms, 144 k-points) to 4.9 min (28 atoms, 72 k-points) on 16 vCPUs, summing to 2.9 h.", "phonopy, phonon spectrum and thermal properties from given force constants (14 atoms): 2 s on 4 vCPUs (AMD EPYC).", "phonopy, phonon density of states from given force constants (14 atoms): 2 s on 4 vCPUs (AMD EPYC).", "Together these used 47 vCPU-hours."]}}